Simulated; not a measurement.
{"formula": "Sc2Pd3Ga2", "space_group": "C2/m", "property": "orbital make-up of the electronic states", "method": {"name": "r²SCAN, with Löwdin's projections of the states", "program": "our DFT code", "known_error": "In our tests on 61 crystals, our DFT code and VASP agreed within 0.05 eV on a centre and 1 point on a share nine times in ten, but another choice of orbitals often changes a share by 10 to 60% of itself, and typically moves a centre by 0.1 eV, or by 0.3 for an early metal's d and 0.7 for a metal's p."}, "notes": ["Our DFT code projects the states on free atoms' orbitals, made orthogonal by Löwdin's method, and our own script averages over energy, so counts and shares are approximate.", "A shell's centre is the mean energy of the middle 80% of its filled states, over all its element's atoms, and its marks are the means around their 10% and 90% points. Its count includes its share of the bonds, so a formally empty shell has one too.", "Energies are from the Fermi level, and states are counted down to −12 eV, or −17 for Sc 3d, Ga 4s and Ga 4p. A shell may have gaps between its marks, so its centre is a mean and needn't be a level. Weight in a distant band can pull a mark far out, and the centre too.", "Densities of states are of both spins, and are converged to about 5%, except beside narrow peaks and in dips. Those at the Fermi level are averaged over about 0.1 eV, so beside a steep edge they take in its tail.", "The rest of the states lies in shells that aren't named, such as most elements' outer s, or in no orbital, as between the atoms. Most metals' empty p shells aren't projected on, so their neighbours' counts and shares take in part of that weight.", "The d shell of Sc is wide enough to take in part of the neighbours' states, so its weight in the filled states and at the Fermi level can be too high."], "structure": {"cell": {"a": 9.056, "b": 4.296, "c": 6.369, "beta": 104.82}, "sites": [["Sc", "4i", 0.3669, 0, 0.201], ["Pd", "2a", 0, 0, 0], ["Pd", "4i", 0.3245, 0, 0.7594], ["Ga", "4i", 0.1093, 0, 0.4142]], "relaxed_in": "r²SCAN", "starting_structure": "a calculated one from the Alexandria database"}, "values": {"filled_shells": {"Sc 3d": {"electrons_per_atom": 1.7, "centre_eV": -2.28, "lower_mark_eV": -5.2, "upper_mark_eV": -0.2}, "Pd 4d": {"electrons_per_atom": 9.3, "centre_eV": -3.59, "lower_mark_eV": -4.8, "upper_mark_eV": -2.2}, "Ga 4s": {"electrons_per_atom": 1.1, "centre_eV": -6.97, "lower_mark_eV": -9.1, "upper_mark_eV": -2.0}, "Ga 4p": {"electrons_per_atom": 2.4, "centre_eV": -3.16, "lower_mark_eV": -6.6, "upper_mark_eV": -0.5}}, "states_at_the_fermi_level_per_eV_per_atom": 0.5, "mean_states_per_eV_per_atom_in_ranges_from_the_fermi_level": {"−1.5 to 0 eV": 0.46, "−0.3 to 0 eV": 0.54, "0 to 0.3 eV": 0.48, "0 to 1.5 eV": 0.59}, "shares_at_the_fermi_level_percent": {"Sc 3d": 46, "Ga 4p": 21, "Pd 4d": 14, "Ga 4s": 3, "the rest": 15}, "states_at_the_fermi_level_per_eV_per_atom_of_its_element": {"Sc 3d": 0.8, "Pd 4d": 0.17, "Ga 4s": 0.057, "Ga 4p": 0.38}}, "ground_state": {"method": "r²SCAN", "program": "our DFT code", "energy_above_hull_meV_per_atom": 77, "magnetic_order": "none"}, "notes_on_the_results": {"notes": ["Within 1.5 eV of the Fermi level the density of states, per eV and atom and averaged over about 0.1 eV, is highest (0.91) at +1.35 eV. Within 1.5 eV of the Fermi level it is lowest (0.33) at −0.80 eV."]}, "run_times": {"this_property": ["Our DFT code, r²SCAN single point with density of states (7 atoms, 486 k-points, 3,179-point k-mesh for the density of states): 26 s on 16 vCPUs (AMD EPYC)."]}}